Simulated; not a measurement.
{"material": "amorphous Hf₅₂Nb₂₀La₁₄Ti₁₄ oxide", "family": "optical oxide films and glasses", "design": {"base": "Hf", "second": "Nb", "second_percent": 20, "third": "La", "third_percent": 14, "fourth": "Ti", "fourth_percent": 14}, "nominal_atomic_percent": {"Hf": 17.16, "La": 4.62, "Nb": 6.6, "O": 67.0, "Ti": 4.62}, "method": "One cell of this glass, which learned potentials quenched from the melt and DFT then relaxed. One cell's values scatter about the glass's. Springs kept the hot anions from pairing. So fast a quench leaves more disorder than a real glass has, and the composition may really crystallise or unmix. VASP then calculated the cells in r²SCAN+rVV10 at one k-point, without spin. A cell counts as relaxed if no force is over 0.15 eV/Å. A learned potential proposes how the ions follow a strain or a field, and directions in which it slides are pinned. That can leave one cell's modulus a fifth too high. The moduli are Voigt's averages, an upper bound. Neighbours are counted within 1.32 times the cation's usual distance to its three nearest anions, and their means are over the cations. The mean bond length averages each kind of bond's median. The formation energy is from the elements' crystals and molecules, whose runs had their own cutoff and k-meshes, with no correction. The electrons' responses are plain r²SCAN's. The spectrum is of independent electrons on a finer mesh, with the empty bands raised by HSE06's shift. Tauc's line is fitted where α is 30,000 to 200,000 per cm, and no gap is given where it ends well below the cells' lowest transitions. The index is at 633 nm, from ε∞ in a finite field, with that spectrum's dispersion.", "check_against_measurements": {"summary": "Against measurements on dense films and bulk glasses of oxides and oxynitrides, this method's mean error, and its root-mean-square error in a change, were: density 1% low and 5% (45 cases); Young's modulus 18% low and 21% (29 cases); index 1% high and 3% (34 cases); dielectric constant κ 3% low and 37% (76 cases); Tauc gap 13% low and 23% (31 cases, and 1 with no value). Over amorphous materials of all sorts, they were 1% high and 2% for 50 bond lengths, and 1% high and 13% for 53 coordination numbers. No formation energy or thermal conductivity was compared.", "properties": {"density": {"bar": "met", "least_change_taken_as_resolved": "12%"}, "Young's modulus": {"bar": "missed, with an error in a change of 21% (23% among films), against a bar of 11% and 64% for predicting no change", "least_change_taken_as_resolved": "26%"}, "refractive index": {"bar": "missed, with an error in a change of 4.1% among films, against a bar of 3.5% and 19% for predicting no change", "least_change_taken_as_resolved": "7%"}, "dielectric constant κ": {"bar": "missed, with an error in a change of 37% (45% among films), against a bar of 15% and 90% for predicting no change", "least_change_taken_as_resolved": "57%"}, "Tauc gap": {"bar": "missed, with an error in a change of 23%, against a bar of 9% and 39% for predicting no change", "least_change_taken_as_resolved": "26%"}, "mean bond length": {"bar": "missed, with an error in a change of 2.7% among films, against a bar of 2% and 22% for predicting no change", "least_change_taken_as_resolved": "4%"}, "mean coordination number": {"bar": "missed, with an error in a change of 13% (15% among films), against a bar of 10% and 69% for predicting no change", "least_change_taken_as_resolved": "17%"}}}, "atoms_in_the_cell": {"Hf": 17, "La": 5, "Nb": 7, "O": 67, "Ti": 4}, "density_g_per_cm3": 7.254, "youngs_modulus_gpa": 105.517, "mean_coordination": 6.333, "mean_bond_length_angstrom": 2.135, "formation_energy_ev_per_atom": -3.489, "static_dielectric_constant": 20.075, "refractive_index": 2.153, "tauc_gap_ev": 4.524, "bulk_modulus_gpa": 107.643, "shear_modulus_gpa": 39.472, "electronic_dielectric_constant": 4.461, "hse06_gap_between_levels_at_gamma_ev": 4.231, "failures": [], "structure_from_the_learned_potential": {"cubic_cell_side_angstrom": 10.925, "positions_angstrom": {"Hf": [[1.683, 5.044, 7.855], [6.868, 8.994, 7.191], [9.024, 5.012, 3.5], [4.303, 0.297, 2.025], [2.615, 8.687, 7.39], [0.289, 5.383, 0.644], [10.02, 2.467, 8.96], [3.187, 6.24, 10.362], [7.913, 1.187, 2.289], [9.673, 10.661, 10.718], [0.062, 2.299, 2.249], [6.625, 0.697, 10.185], [1.992, 0.176, 10.395], [1.329, 6.872, 4.315], [4.865, 8.896, 9.98], [10.923, 7.934, 9.456], [2.586, 3.135, 0.255]], "La": [[1.65, 10.676, 4.377], [3.596, 1.496, 7.295], [5.118, 3.901, 2.561], [4.736, 7.634, 4.262], [9.124, 8.978, 3.563]], "Nb": [[8.282, 3.975, 0.404], [6.717, 6.83, 1.23], [8.35, 5.876, 8.734], [2.377, 3.415, 4.742], [10.147, 7.488, 6.324], [7.199, 1.507, 7.042], [1.63, 8.454, 1.531]], "O": [[1.191, 7.102, 0.065], [7.736, 10.779, 0.767], [0.217, 9.312, 2.383], [6.051, 1.808, 8.511], [7.161, 2.403, 0.488], [9.267, 2.031, 7.002], [1.713, 2.117, 3.441], [5.071, 6.789, 9.941], [2.545, 8.295, 3.261], [0.281, 3.65, 7.985], [5.852, 9.27, 5.495], [2.56, 10.362, 1.449], [5.227, 6.458, 2.303], [0.891, 6.654, 2.32], [6.334, 9.985, 8.949], [7.741, 10.863, 3.881], [3.377, 8.108, 0.37], [0.736, 9.528, 10.699], [0.671, 6.114, 6.362], [1.296, 1.877, 5.914], [5.533, 6.128, 6.148], [0.182, 0.801, 9.527], [3.974, 2.205, 1.38], [7.067, 4.713, 1.74], [8.895, 2.994, 2.492], [7.061, 7.292, 8.313], [4.673, 8.205, 7.852], [3.765, 4.769, 0.688], [2.873, 1.89, 9.552], [10.316, 1.051, 4.236], [1.996, 7.044, 8.667], [9.899, 0.67, 1.624], [3.132, 9.917, 9.139], [9.46, 7.411, 8.099], [8.491, 3.861, 9.324], [1.336, 1.61, 0.804], [8.45, 8.257, 5.849], [7.874, 10.694, 6.896], [10.461, 3.757, 4.442], [9.304, 8.833, 10.231], [2.798, 7.621, 5.697], [10.044, 6.54, 4.375], [4.949, 10.799, 0.097], [7.947, 7.288, 2.525], [10.138, 5.964, 9.815], [4.096, 3.01, 4.562], [5.98, 1.434, 2.883], [7.594, 5.799, 10.591], [6.347, 8.421, 0.439], [8.551, 0.929, 9.438], [5.672, 0.95, 6.034], [0.2, 8.634, 5.053], [2.659, 10.475, 6.505], [2.681, 3.816, 6.629], [6.57, 4.917, 8.109], [0.476, 8.697, 7.568], [10.113, 3.201, 0.14], [5.456, 9.669, 2.926], [9.466, 5.304, 1.55], [3.882, 0.266, 4.042], [1.212, 3.96, 1.669], [2.446, 5.184, 4.103], [8.703, 5.483, 6.783], [7.278, 5.152, 4.344], [7.096, 3.11, 5.995], [1.677, 4.687, 10.028], [3.733, 5.258, 8.487]], "Ti": [[5.847, 10.799, 4.342], [10.476, 2.255, 5.542], [7.035, 4.912, 6.159], [5.245, 6.226, 8.052]]}}, "structure_relaxed_by_dft": {"cubic_cell_side_angstrom": 10.891, "positions_angstrom": {"Hf": [[1.694, 5.056, 7.823], [6.854, 8.96, 7.171], [8.878, 5.056, 3.421], [4.284, 0.293, 2.047], [2.617, 8.682, 7.376], [0.308, 5.371, 0.634], [10.009, 2.474, 8.911], [3.195, 6.23, 10.345], [7.906, 1.182, 2.278], [9.593, 10.643, 10.633], [0.065, 2.302, 2.238], [6.535, 0.741, 10.175], [1.976, 0.181, 10.368], [1.319, 6.837, 4.294], [4.859, 8.885, 9.954], [0.016, 7.923, 9.403], [2.588, 3.128, 0.247]], "La": [[1.629, 10.657, 4.382], [3.662, 1.502, 7.279], [5.121, 3.872, 2.561], [4.706, 7.587, 4.245], [9.057, 8.923, 3.537]], "Nb": [[8.269, 3.957, 0.397], [6.679, 6.809, 1.198], [8.346, 5.841, 8.691], [2.403, 3.406, 4.742], [10.115, 7.477, 6.275], [7.262, 1.424, 7.154], [1.611, 8.44, 1.518]], "O": [[1.194, 7.097, 0.051], [7.7, 10.762, 0.736], [0.152, 9.248, 2.331], [5.97, 1.826, 8.525], [7.112, 2.417, 0.503], [9.276, 2.016, 6.978], [1.746, 2.137, 3.417], [5.09, 6.787, 9.953], [2.51, 8.284, 3.268], [0.268, 3.695, 7.953], [5.854, 9.194, 5.459], [2.527, 10.333, 1.485], [5.185, 6.437, 2.247], [0.916, 6.613, 2.301], [6.319, 9.988, 8.921], [7.726, 10.826, 3.867], [3.37, 8.115, 0.368], [0.72, 9.504, 10.654], [0.663, 6.092, 6.318], [1.27, 1.938, 5.863], [5.515, 6.111, 6.154], [0.157, 0.796, 9.48], [3.971, 2.189, 1.373], [7.099, 4.712, 1.797], [8.862, 3.006, 2.447], [7.062, 7.265, 8.299], [4.68, 8.191, 7.846], [3.773, 4.752, 0.684], [2.868, 1.879, 9.516], [10.281, 1.103, 4.135], [1.982, 7.041, 8.644], [9.862, 0.687, 1.564], [3.13, 9.887, 9.11], [9.451, 7.376, 8.049], [8.465, 3.837, 9.274], [1.339, 1.602, 0.794], [8.394, 8.176, 5.82], [7.962, 10.599, 6.87], [10.375, 3.788, 4.376], [9.252, 8.809, 10.162], [2.788, 7.6, 5.69], [9.987, 6.529, 4.343], [4.9, 10.761, 0.115], [7.908, 7.151, 2.573], [10.099, 5.942, 9.778], [4.128, 2.974, 4.593], [5.966, 1.42, 2.873], [7.55, 5.75, 10.556], [6.367, 8.429, 0.464], [8.445, 0.977, 9.32], [5.725, 0.829, 6.115], [0.192, 8.63, 5.015], [2.646, 10.465, 6.485], [2.705, 3.809, 6.638], [6.527, 4.881, 8.119], [0.486, 8.706, 7.54], [10.095, 3.19, 0.12], [5.432, 9.619, 2.925], [9.445, 5.295, 1.5], [3.886, 0.267, 4.066], [1.221, 3.943, 1.653], [2.487, 5.18, 4.092], [8.64, 5.407, 6.766], [7.153, 5.012, 4.353], [7.07, 3.004, 6.084], [1.686, 4.685, 9.99], [3.727, 5.279, 8.486]], "Ti": [[5.829, 10.761, 4.357], [10.418, 2.301, 5.471], [6.969, 4.812, 6.176], [5.247, 6.217, 8.045]]}}, "run_times": ["melt and quench on the learned potential PET-MAD-S 1.6 (with VASP's single points, to correct its pressure), 6 runs (97 to 103 atoms): 6,191 to 12,297 s each on 4 vCPUs (AMD EPYC).", "r²SCAN+rVV10 relaxation in VASP, 6 runs (97 to 103 atoms): 416 to 2,575 s each on 16 vCPUs (AMD EPYC, Intel Xeon).", "r²SCAN response to a field in VASP, 4 runs (97 to 103 atoms): 1,528 to 6,321 s each on 16 vCPUs (AMD EPYC, Intel Xeon).", "r²SCAN+rVV10 force constants in VASP, 4 runs (97 to 103 atoms): 929 to 1,795 s each on 16 vCPUs (AMD EPYC, Intel Xeon).", "r²SCAN+rVV10 elastic constants in VASP, 6 runs (97 to 103 atoms): 1,405 to 3,349 s each on 16 vCPUs (AMD EPYC, Intel Xeon).", "HSE06 levels in VASP, 4 runs (97 to 103 atoms): 373 to 429 s each on 16 vCPUs (AMD EPYC, Intel Xeon).", "r²SCAN optical spectrum in VASP, 4 runs (97 to 103 atoms): 687 to 1,454 s each on 16 vCPUs (AMD EPYC, Intel Xeon).", "r²SCAN response to a field in VASP (again, by damped steps, as the Born charges had missed their sum rule) (97 atoms): 2,744 s on 16 vCPUs (Intel Xeon)."]}